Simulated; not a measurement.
{"formula": "SrIr2In2", "space_group": "I4/mmm", "property": "electron–phonon coupling and superconductivity", "method": {"name": "Harmonic phonons and their coupling to the electrons by linear response in r²SCAN, without spin–orbit coupling, and then the isotropic Eliashberg equations, with an assumed μ* of 0.13, the conventional value (arXiv:cond-mat/9604124), which we take at the phonons' root mean square energy", "program": "dft", "known_error": "In our tests on 39 superconductors it gave 0.3 to 5.5 times the measured transition temperature, and typically 1.3 times, on 20 its λ was typically 1.5 times the value inferred from experiment, and a few metals that hardly superconduct, or don't, got transitions of up to 12 K."}, "notes": ["The mesh of phonons stands for a supercell 11 Å wide. The electrons' smearing of 0.4 eV, with which the phonons were calculated, can hide a weak charge-density wave. For the sums over the Fermi surface, the phonons and their coupling were interpolated onto a much denser mesh.", "Spin–orbit coupling is left out, which may matter with Ir.", "A transition temperature of zero means that none was found down to 0.1 K."], "caution": "Some of these results are doubtful; see the notes after them.", "values": {"electron_phonon_coupling_lambda": 0.3, "lambda_by_the_element_that_moves": {"Sr": 0.04, "Ir": 0.16, "In": 0.1}, "three_lowest_branches_share_of_lambda_percent": 53, "most_strongly_coupled_share_of_the_zone_that_gives_half_of_lambda_percent": 44, "superconducting_temperature_K": 0.0, "superconducting_temperature_at_other_mu_star_K": {"0.10": 0, "0.16": 0}, "superconducting_temperature_anisotropic_K": 0.0, "sommerfeld_coefficient_with_phonon_enhancement_mJ_per_K2_per_mol_of_formula_units": 5.8, "states_of_both_spins_at_fermi_level_per_eV_per_atom": 0.38, "plasma_energy_eV": 4.4, "root_mean_square_fermi_speed_1e6_m_per_s": 0.66, "coupling_weighted_logarithmic_mean_phonon_energy_meV": 9.4, "coupling_weighted_root_mean_square_phonon_energy_meV": 12, "lambda_times_mean_square_phonon_energy_meV2": 42, "phonon_energy_below_which_half_of_lambda_lies_meV": 8.7, "highest_phonon_energy_meV": 27}, "structure": {"cell": {"a": 4.506, "c": 11.067}, "sites": [["Sr", "2a", 0, 0, 0], ["Ir", "4e", 0, 0, 0.3905], ["In", "4d", 0, 0.5, 0.25]], "relaxed_in": "r²SCAN", "starting_structure": "a calculated one from the Open Quantum Materials Database"}, "ground_state": {"method": "r²SCAN", "program": "dft", "energy_above_hull_meV_per_atom": 0, "magnetic_order": "none"}, "notes_on_the_results": {"notes": ["With an eighth of the points on the mesh for the Fermi surface, λ comes out within 1%. The full mesh's density of states is within 3% of the converged one. The phonons' own mesh wasn't refined. The phonons were calculated directly at none of the wavevectors that would double the primitive cell, so an instability there could be missed."]}, "run_times": {"this_property": ["r²SCAN single point, 2 runs (5 atoms): 6 s (75 k-points) and 17 s (864 k-points) on 4 vCPUs (Intel Xeon).", "r²SCAN relaxation (5 atoms, 400 k-points, 2 steps): 13 s on 4 vCPUs (Intel Xeon).", "r²SCAN DFPT electron–phonon coupling with its ground state, Boltzmann resistivity and Eliashberg equations (5 atoms, 243 k-points, 9-point q-mesh, 4,608-point fine k- and q-mesh): 1.8 h on 16 vCPUs (Intel Xeon).", "Together these used 28 vCPU-hours."]}}